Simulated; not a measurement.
{"material": "amorphous SiO₂/largely crystalline HfO₂ with an oxide layer of 75% Ce and 25% Ac", "family": "dipole layers between amorphous silica and largely crystalline hafnia", "design": {"dopant": "Ac", "codopant": "Ce", "share": 75}, "added_cations_1e14_per_cm2": {"Ac": 1.81, "Ce": 5.44}, "method": "Learned potentials made this structure. NEP89 quenched the two films, and PET-MAD relaxed them, and then, with every mass set to 25 u, melted the middle of the stack at 5000 K, held it at 3200 K for 4.5 ps, cooled it to 1400 K in 9 ps and then to 100 K, and relaxed it. r²SCAN at 500 eV (PAW, Γ point, dipole correction) then relaxed it for up to 12 steps, towards 0.12 eV/Å. Atoms tagged 0 stayed where the potentials put them, and those tagged 2 moved as one body. The undoped stacks' and crystalline oxides' values were calculated beforehand in the DFT code, with the same PAW files. A threshold shift is the vacuum step of a blank, which is the same stack with a layer of HfO₂, less this stack's.", "check_against_measurements": "This method missed its check: for six elements, differences between mean shifts were 0.32 V off, where 0.25 was allowed and predicting no change gives 0.44. That supports a large change's direction, and not its size. The other quantities are unchecked. No measured shift was compared for Ac. No measured shift was compared for Ce.", "limits": "There is no silicon channel, gate metal or fixed charge, and the layer was put at the interface by hand. The potentials have no explicit long-range electrostatics. PET-MAD's energies favour large dipoles more than r²SCAN's do, so it probably exaggerates differences between layers. The slab's free faces can set its gap. The melt's height is fixed by an assumed volume for each oxide, which the added thickness mostly repeats.", "note": "This is one small glass. Its step scatters from glass to glass by 0.6 to 1.2 V, depending on the layer, so only the mean of many is a prediction. A state's shares are as the DFT code divides it among the atoms, and another division would give other shares.", "zero_of_the_shifts": "The blank only adds HfO₂ to HfO₂, which should shift nothing, yet its vacuum step lies 0.26 ± 0.05 V from that of the stack with no layer, for an unknown cause. So the zero of these shifts is unsure by about that much, and those from the blank were mostly more negative than the measured ones.", "threshold_shift_of_all_cells_V": {"mean": -0.595, "standard_error": 0.069, "cells": 121, "mean_from_the_stack_with_no_layer": -0.328}, "r2SCAN": {"vacuum_step_hafnia_less_silica_eV": 0.711, "slab_gap_eV": 0.296, "highest_filled_state_shares": {"O": 0.95, "Si": 0.0, "Hf": 0.05, "Ce": 0.0, "Ac": 0.0}, "lowest_empty_state_shares": {"O": 0.04, "Si": 0.0, "Hf": 0.0, "Ce": 0.95, "Ac": 0.0}, "threshold_shift_V": -2.407, "largest_force_left_eV_per_angstrom": 0.041, "dopants": {"Ac": {"effective_coordination_number": 5.94, "oxygen_bond_angstrom": 2.533, "share_of_its_oxygens_on_Si": 0.69, "share_of_its_oxygens_on_Hf": 0.38}, "Ce": {"effective_coordination_number": 5.26, "oxygen_bond_angstrom": 2.247, "share_of_its_oxygens_on_Si": 0.36, "share_of_its_oxygens_on_Hf": 0.61}}, "Si_O_Si_bridges": 40, "oxygens_on_one_Si": 16, "O_O_bonds": 0}, "structure_from_the_learned_potentials": {"cell_angstrom": [10.5, 10.5, 30.0], "elements": "O O O O O Si Si O O O O O O O Si O O Si O O O Si Si Si Si O O Si O O O Si O Si O O O O O O O Si O O O Si O Si O O Si Si O O Si O Si O O Si Si O O O Si O Si O O Si O Si O O O O Hf Hf O Hf Hf O O O O O O O O Hf O O Hf Hf O Hf O Hf Hf O O O Hf O Hf Hf O Hf O Hf O O O O Hf O Hf Hf O Hf O Hf O Hf O O O O O O O O O O O O O O O Hf Hf Hf O O O O Ce O Ce O O O O Ce O O O Ac Ce Ce Ce O O O O O Ac", "tags": "00010000110000011110000101110100111110010010011010111110110100111001111021121221221111122221212221111121122211212212122211121112221211222121211211111111111111111111111", "positions_angstrom": [[8.595, 2.858, 5.396], [7.49, 2.323, 7.707], [4.572, 2.184, 7.991], [10.14, 4.598, 11.73], [8.938, 7.068, 8.648], [7.246, 3.088, 6.298], [4.482, 1.883, 6.402], [7.182, 4.684, 6.58], [5.425, 5.352, 11.722], [6.194, 0.39, 9.542], [0.291, 10.341, 8.061], [3.583, 8.041, 5.945], [9.866, 8.601, 6.355], [5.073, 6.066, 6.509], [10.054, 2.414, 5.999], [7.673, 3.584, 12.075], [1.865, 5.42, 12.722], [5.055, 1.571, 9.394], [3.727, 0.788, 9.945], [5.875, 2.416, 5.718], [7.478, 7.368, 6.546], [3.532, 6.531, 6.549], [8.811, 2.454, 8.629], [3.246, 10.101, 15.22], [6.568, 6.095, 7.083], [8.737, 3.73, 9.606], [6.856, 8.275, 14.877], [5.282, 7.879, 15.068], [2.935, 6.519, 8.069], [0.002, 5.848, 16.542], [10.207, 0.818, 5.661], [3.209, 9.513, 6.532], [10.273, 8.429, 18.397], [10.007, 8.729, 11.897], [7.024, 8.078, 17.641], [5.376, 2.825, 10.395], [9.031, 1.153, 9.553], [2.65, 5.409, 5.735], [6.499, 6.269, 8.704], [3.595, 4.737, 9.844], [4.184, 0.282, 6.157], [2.167, 3.931, 6.276], [1.202, 5.755, 10.008], [8.343, 9.506, 8.174], [10.048, 2.59, 7.609], [7.663, 6.87, 9.63], [4.319, 8.99, 15.7], [9.527, 10.202, 9.071], [8.099, 5.915, 10.862], [0.786, 3.398, 5.573], [0.613, 4.571, 17.325], [1.962, 10.235, 12.418], [9.844, 9.334, 10.389], [2.288, 9.525, 10.937], [0.789, 5.784, 11.602], [2.064, 4.099, 7.91], [3.366, 9.695, 9.72], [3.004, 9.738, 13.601], [1.741, 9.798, 5.937], [8.653, 4.343, 11.101], [8.673, 8.107, 7.379], [3.147, 9.31, 8.135], [0.116, 7.241, 11.805], [4.672, 8.819, 10.088], [6.08, 9.515, 10.508], [3.262, 2.797, 5.871], [2.335, 5.307, 8.981], [7.141, 8.239, 10.349], [6.122, 9.965, 12.022], [4.574, 4.192, 10.989], [10.087, 4.072, 18.513], [0.245, 10.005, 6.471], [3.916, 2.734, 24.537], [4.95, 7.428, 13.506], [9.484, 8.813, 15.875], [1.474, 2.734, 24.597], [7.019, 9.981, 18.437], [2.623, 4.483, 24.172], [9.124, 7.983, 22.583], [0.159, 9.993, 17.161], [0.035, 6.232, 23.073], [9.164, 9.738, 24.533], [2.413, 6.526, 20.569], [5.251, 6.686, 20.992], [6.974, 1.385, 14.093], [2.644, 10.064, 20.083], [4.585, 7.442, 18.714], [9.164, 2.737, 24.536], [6.722, 2.735, 24.59], [2.622, 0.983, 24.171], [6.403, 0.985, 22.772], [5.593, 3.39, 14.469], [7.869, 4.484, 24.164], [6.12, 3.465, 19.301], [1.474, 9.731, 24.596], [0.037, 2.735, 23.067], [9.126, 0.991, 22.579], [5.83, 1.995, 16.063], [1.024, 0.956, 20.307], [7.154, 4.916, 20.387], [5.088, 3.112, 17.48], [8.743, 0.322, 18.255], [2.623, 7.982, 24.173], [4.238, 4.553, 19.515], [9.105, 4.486, 20.312], [5.285, 6.235, 23.063], [6.399, 4.485, 22.773], [7.87, 7.984, 24.165], [8.037, 2.84, 19.124], [9.272, 2.275, 17.544], [3.876, 0.985, 22.585], [5.605, 0.843, 18.891], [6.723, 6.236, 24.589], [3.916, 9.737, 24.542], [7.762, 3.488, 14.14], [3.874, 7.989, 22.586], [6.533, 6.779, 19.446], [7.872, 0.985, 24.163], [1.151, 0.984, 22.781], [0.038, 9.732, 23.066], [5.075, 9.614, 20.962], [4.262, 0.872, 20.412], [0.055, 2.847, 20.911], [5.285, 2.735, 23.064], [6.26, 5.33, 18.037], [7.778, 5.566, 14.147], [2.643, 2.201, 20.296], [1.149, 4.486, 22.786], [1.476, 6.232, 24.604], [3.919, 6.235, 24.54], [6.744, 0.209, 16.466], [6.724, 9.736, 24.591], [2.999, 4.486, 15.281], [9.704, 0.866, 15.971], [9.12, 4.491, 22.58], [3.872, 4.489, 22.583], [9.164, 6.234, 24.544], [8.653, 6.384, 19.022], [1.151, 7.979, 22.784], [9.543, 8.017, 20.258], [5.285, 9.736, 23.067], [3.738, 8.033, 20.447], [4.965, 6.443, 15.745], [6.401, 7.986, 22.774], [10.236, 6.134, 20.938], [1.899, 10.087, 16.08], [4.105, 5.217, 13.804], [7.754, 2.91, 16.243], [8.736, 7.012, 16.886], [7.644, 8.623, 20.02], [0.557, 1.127, 18.401], [10.5, 9.739, 20.91], [4.078, 1.029, 15.198], [7.075, 7.047, 12.858], [8.651, 8.683, 12.77], [9.507, 2.719, 13.899], [3.769, 3.524, 12.248], [1.184, 3.107, 14.002], [8.243, 10.271, 14.742], [2.381, 4.484, 20.52], [4.148, 5.346, 17.492], [2.116, 1.318, 12.514], [2.014, 4.862, 18.076], [0.43, 3.247, 16.394], [0.459, 9.731, 12.753], [5.34, 2.583, 20.929], [4.854, 1.398, 12.813]]}, "structure_after_r2SCAN": {"cell_angstrom": [10.5, 10.5, 30.0], "elements": "O O O O O Si Si O O O O O O O Si O O Si O O O Si Si Si Si O O Si O O O Si O Si O O O O O O O Si O O O Si O Si O O Si Si O O Si O Si O O Si Si O O O Si O Si O O Si O Si O O O O Hf Hf O Hf Hf O O O O O O O O Hf O O Hf Hf O Hf O Hf Hf O O O Hf O Hf Hf O Hf O Hf O O O O Hf O Hf Hf O Hf O Hf O Hf O O O O O O O O O O O O O O O Hf Hf Hf O O O O Ce O Ce O O O O Ce O O O Ac Ce Ce Ce O O O O O Ac", "tags": "00010000110000011110000101110100111110010010011010111110110100111001111021121221221111122221212221111121122211212212122211121112221211222121211211111111111111111111111", "positions_angstrom": [[8.595, 2.858, 5.396], [7.49, 2.323, 7.707], [4.572, 2.184, 7.991], [10.072, 4.567, 11.715], [8.938, 7.068, 8.648], [7.246, 3.088, 6.298], [4.482, 1.883, 6.402], [7.182, 4.684, 6.58], [5.385, 5.339, 11.714], [6.172, 0.369, 9.544], [0.291, 10.341, 8.061], [3.583, 8.041, 5.945], [9.866, 8.601, 6.355], [5.073, 6.066, 6.509], [10.054, 2.414, 5.999], [7.576, 3.533, 11.992], [1.805, 5.402, 12.677], [5.036, 1.554, 9.394], [3.713, 0.763, 9.951], [5.875, 2.416, 5.718], [7.478, 7.368, 6.546], [3.532, 6.531, 6.549], [8.811, 2.454, 8.629], [3.124, 10.022, 15.188], [6.568, 6.095, 7.083], [8.718, 3.752, 9.569], [6.725, 8.222, 14.772], [5.16, 7.817, 15.005], [2.935, 6.519, 8.069], [-0.145, 5.787, 16.388], [10.207, 0.818, 5.661], [3.209, 9.513, 6.532], [10.089, 8.35, 18.262], [9.932, 8.678, 11.875], [6.863, 8.047, 17.506], [5.344, 2.815, 10.375], [9.033, 1.155, 9.551], [2.65, 5.409, 5.735], [6.499, 6.269, 8.704], [3.606, 4.757, 9.819], [4.184, 0.282, 6.157], [2.167, 3.931, 6.276], [1.164, 5.708, 9.979], [8.343, 9.506, 8.174], [10.048, 2.59, 7.609], [7.663, 6.869, 9.624], [4.194, 8.903, 15.67], [9.527, 10.202, 9.071], [8.048, 5.901, 10.854], [0.786, 3.398, 5.573], [0.448, 4.526, 17.218], [1.875, 10.175, 12.39], [9.815, 9.323, 10.379], [2.24, 9.479, 10.909], [0.724, 5.748, 11.566], [2.064, 4.099, 7.91], [3.342, 9.671, 9.723], [2.918, 9.67, 13.561], [1.741, 9.798, 5.937], [8.584, 4.321, 11.081], [8.673, 8.107, 7.379], [3.147, 9.31, 8.135], [0.038, 7.196, 11.742], [4.648, 8.787, 10.074], [6.049, 9.492, 10.505], [3.262, 2.797, 5.871], [2.335, 5.307, 8.981], [7.121, 8.235, 10.314], [6.072, 9.884, 12.032], [4.544, 4.174, 10.976], [9.892, 4.053, 18.382], [0.245, 10.005, 6.471], [3.752, 2.678, 24.386], [4.805, 7.401, 13.433], [9.343, 8.775, 15.756], [1.311, 2.677, 24.446], [6.847, 9.929, 18.358], [2.46, 4.426, 24.021], [8.96, 7.926, 22.432], [0.01, 9.93, 17.069], [-0.128, 6.176, 22.922], [9.001, 9.682, 24.382], [2.248, 6.491, 20.402], [5.076, 6.638, 20.843], [6.815, 1.362, 14.029], [2.484, 10.005, 19.95], [4.425, 7.401, 18.573], [9.0, 2.681, 24.385], [6.559, 2.679, 24.439], [2.459, 0.926, 24.02], [6.24, 0.929, 22.621], [5.415, 3.334, 14.424], [7.706, 4.428, 24.013], [5.962, 3.444, 19.189], [1.311, 9.675, 24.445], [-0.126, 2.678, 22.916], [8.963, 0.935, 22.428], [5.671, 1.93, 16.027], [0.857, 0.911, 20.205], [6.988, 4.885, 20.266], [4.92, 3.117, 17.364], [8.56, 0.261, 18.139], [2.459, 7.925, 24.022], [4.084, 4.507, 19.406], [8.93, 4.434, 20.203], [5.122, 6.179, 22.912], [6.236, 4.429, 22.622], [7.707, 7.928, 24.014], [7.875, 2.785, 19.029], [9.127, 2.225, 17.469], [3.712, 0.929, 22.434], [5.426, 0.832, 18.683], [6.56, 6.179, 24.438], [3.753, 9.681, 24.392], [7.594, 3.413, 14.074], [3.711, 7.932, 22.435], [6.362, 6.745, 19.328], [7.709, 0.929, 24.012], [0.988, 0.928, 22.63], [-0.125, 9.676, 22.915], [4.938, 9.575, 20.781], [4.1, 0.828, 20.256], [-0.098, 2.796, 20.755], [5.122, 2.678, 22.913], [6.114, 5.297, 17.917], [7.592, 5.522, 14.013], [2.476, 2.15, 20.164], [0.986, 4.429, 22.635], [1.313, 6.176, 24.453], [3.755, 6.179, 24.389], [6.61, 0.13, 16.343], [6.56, 9.679, 24.44], [2.842, 4.506, 15.251], [9.575, 0.812, 15.882], [8.957, 4.434, 22.43], [3.709, 4.432, 22.432], [9.001, 6.178, 24.393], [8.483, 6.348, 18.914], [0.988, 7.923, 22.633], [9.383, 7.963, 20.164], [5.121, 9.679, 22.916], [3.566, 7.997, 20.315], [4.893, 6.362, 15.641], [6.238, 7.93, 22.623], [10.091, 6.071, 20.788], [1.772, 9.957, 16.033], [3.986, 5.165, 13.775], [7.598, 2.852, 16.159], [8.608, 6.976, 16.828], [7.486, 8.57, 19.894], [0.377, 1.068, 18.294], [10.346, 9.674, 20.761], [3.924, 0.958, 15.18], [6.923, 7.048, 12.794], [8.56, 8.621, 12.71], [9.322, 2.642, 13.833], [3.686, 3.501, 12.182], [1.019, 3.096, 13.931], [8.106, 10.254, 14.685], [2.209, 4.433, 20.417], [3.976, 5.317, 17.415], [2.007, 1.258, 12.469], [1.83, 4.818, 17.995], [0.294, 3.187, 16.306], [0.391, 9.647, 12.747], [5.184, 2.517, 20.781], [4.695, 1.338, 12.775]]}, "run_times": ["melt and quench of 2 cells with the learned potential PET-MAD, 64 runs (167 atoms): 2,176 to 5,663 s each on 4 vCPUs (AMD EPYC, Intel Xeon).", "r²SCAN relaxation, 126 runs (167 atoms): 623 to 8,731 s each on 16 vCPUs (AMD EPYC, Intel Xeon).", "HSE06 single point, 4 runs (167 atoms): 1,169 to 1,828 s each on 16 vCPUs (AMD EPYC, Intel Xeon).", "r²SCAN relaxation, with no result as it passed its time limit: 21,604 s on 16 vCPUs (Intel Xeon)."]}